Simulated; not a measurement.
{"formula": "Y2SnF8", "space_group": "C2/m", "property": "Seebeck coefficient against doping and temperature", "of": {"carriers": "electrons"}, "method": {"name": "Boltzmann equation at a constant relaxation time, on HSE06's bands with spin–orbit coupling, as our own script fitted them to its levels and r²SCAN's", "program": "The DFT code and BoltzTraP2 26.3.1", "known_error": "In our only tests with gaps over 1 eV in r²SCAN, on three oxides and TiCoSb, whose gaps reach 2.2 eV, it fell short of all 14 measured coefficients, typically by a third."}, "notes": ["BoltzTraP2 interpolated the bands from 181 k-points that symmetry leaves distinct, and misses further points near the edges by about 1 meV.", "Each mass is that of one parabolic band with as many electrons and the same conductivity or Seebeck coefficient.", "The values without an axis are for grains of all orientations side by side. In so low a symmetry the axes are the conductivity's principal ones, which are found anew at each doping and temperature.", "While one sign of carrier conducts, the coefficient depends on how the relaxation time changes with energy, and not on its length. The second set of values has scattering in proportion to the density of states, which in doped crystals missed measurements by more, nearly always falling short, and sometimes had the wrong sign.", "Doping only moves the Fermi level in the static crystal's bands, which is crude at 10²¹ per cm³. Phonon drag and polarons are left out, and whether the crystal can be so doped or so heated isn't calculated.", "The remaining notes are on the crystal's structure and ground state.", "The gap of a halide in r²SCAN is typically 25 to 35% too narrow, by our tests."], "values": {"net_doping_per_cm3": [1e+18, 1e+19, 1e+20, 1e+21], "seebeck_coefficient_microvolt_per_K": {"300 K": [-531, -335, -154, -63], "600 K": [-638, -441, -251, -118], "900 K": [-712, -514, -320, -155]}, "seebeck_coefficient_with_scattering_by_density_of_states_microvolt_per_K": {"300 K": [-475, -280, -107, 10], "600 K": [-564, -367, -176, -24], "900 K": [-623, -425, -230, -62]}, "seebeck_coefficient_by_axis_microvolt_per_K": {"best conducting": {"300 K": [-535, -339, -159, -88], "600 K": [-664, -466, -280, -157], "900 K": [-752, -554, -361, -193]}, "second": {"300 K": [-528, -332, -150, -43], "600 K": [-619, -421, -229, -81], "900 K": [-675, -477, -282, -110]}, "third": {"300 K": [-530, -333, -151, -35], "600 K": [-622, -424, -232, -63], "900 K": [-672, -474, -277, -88]}}, "conductivity_over_relaxation_time_1e18_per_ohm_m_s": {"300 K": [0.02, 0.2, 1.9, 14], "600 K": [0.017, 0.17, 1.7, 13], "900 K": [0.014, 0.14, 1.4, 12]}, "conductivity_over_relaxation_time_by_axis_1e18_per_ohm_m_s": {"best conducting": {"300 K": [0.023, 0.22, 2.2, 20], "600 K": [0.021, 0.21, 2.1, 21], "900 K": [0.021, 0.21, 2.1, 21]}, "second": {"300 K": [0.022, 0.22, 2.1, 13], "600 K": [0.018, 0.17, 1.7, 11], "900 K": [0.013, 0.13, 1.2, 8.6]}, "third": {"300 K": [0.015, 0.15, 1.5, 9.4], "600 K": [0.013, 0.13, 1.2, 7.6], "900 K": [0.0093, 0.092, 0.88, 5.8]}}, "fermi_level_above_the_conduction_band_bottom_eV": {"300 K": [-0.1, -0.03, 0.04, 0.21], "600 K": [-0.25, -0.13, 0.0, 0.18], "900 K": [-0.44, -0.26, -0.08, 0.14]}, "conductivity_mass_in_electron_masses": {"300 K": [1.4, 1.4, 1.5, 2.0], "600 K": [1.6, 1.6, 1.7, 2.1], "900 K": [2.0, 2.0, 2.0, 2.4]}, "seebeck_mass_in_electron_masses": {"300 K": [1.3, 1.3, 1.4, 2.1], "600 K": [1.5, 1.5, 1.6, 2.2], "900 K": [1.8, 1.8, 1.9, 2.1]}, "highest_power_factor_over_relaxation_time_1e10_W_per_m_K2_s": {"300 K": 5.6, "600 K": 18, "900 K": 28}, "doping_at_that_power_factor_per_cm3": {"300 K": 1e+21, "600 K": 1e+21, "900 K": 1e+21}, "seebeck_coefficient_at_that_power_factor_microvolt_per_K": {"300 K": -63, "600 K": -118, "900 K": -155}, "with_a_coefficient_of_at_least_100_microvolt_per_K": {"highest_power_factor_over_relaxation_time_1e10_W_per_m_K2_s": {"300 K": 4.5}, "doping_at_that_power_factor_per_cm3": {"300 K": 1e+20}, "seebeck_coefficient_at_that_power_factor_microvolt_per_K": {"300 K": -138}}, "gap_of_these_bands_eV": 5.1}, "structure": {"cell": {"a": 14.723, "b": 3.677, "c": 5.62, "beta": 109.8}, "sites": [["Y", "4i", 0.3193, 0, 0.3124], ["Sn", "2a", 0, 0, 0], ["F", "4i", 0.1026, 0, 0.4666], ["F", "4i", 0.1841, 0, 0.9604], ["F", "4i", 0.2867, 0, 0.6729], ["F", "4i", 0.4538, 0, 0.2114]], "relaxed_in": "r²SCAN", "starting_structure": "a calculated one from the Alexandria database"}, "ground_state": {"method": "r²SCAN", "program": "dft", "energy_above_hull_meV_per_atom": 60, "magnetic_order": "none"}, "notes_on_the_results": {"notes": ["The bands are r²SCAN's, corrected by a fit to HSE06's own levels at 45 k-points. Near the edges the fit misses a point that is left out of it by about 1 meV, on average.", "The bands have a gap of 5.10 eV, against a gap of 4.23 eV in r²SCAN with spin–orbit coupling.", "Within 0.3 eV of their bottom, the conduction bands have minima at the zone-boundary point k = (1, 0, 0) (one valley) and at the zone-boundary point k = (0.5, 0.5, 0) (one valley, 0.24 eV higher). Here k is in the reciprocal axes of the conventional cell. Valleys with a barrier of under 15 meV between them count as one.", "The highest power factor is sought among the dopings of 10¹⁷ to 10²¹ per cm³ that give the coefficient the carriers' own sign, and leave the Fermi level within 0.5 eV of the gap. At 300, 600 and 900 K it is still rising at one of those limits. At 300 K its coefficient is under 100 μV/K in size, so the carriers' own conduction of heat would leave a poor thermoelectric."]}, "run_times": {"this_property": ["r²SCAN+SOC single point with band energies, 4 runs (11 atoms, 64 k-points): from 4 s (bands at 13 k-points) to 20 s (bands at 128 k-points) on 16 vCPUs, summing to 47 s.", "Gaussian-process model of a hybrid's correction to the bands, 3 runs: 1 to 2 s each on 4 vCPUs, summing to 5 s.", "HSE06+SOC single point with band energies, 2 runs (11 atoms, 36 k-points, light settings): 86 s (bands at 18 k-points) and 1.7 min (bands at 14 k-points) on 16 vCPUs (Intel Xeon).", "BoltzTraP2, band interpolation and Boltzmann transport (11 atoms, 3 bands, 181 irreducible k-points): 3 s on 4 vCPUs (Intel Xeon).", "BoltzTraP2, band interpolation and search for valleys (11 atoms, 3 bands, 181 irreducible k-points): 2 s on 4 vCPUs (Intel Xeon).", "Together these used 63 vCPU-minutes."]}}